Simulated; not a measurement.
{"title": "Self-diffusion of Ti in Ti₂N, by Ti vacancies", "series": ["Guests in Ti₂N, on the Ti site"], "method": "Plane-wave PAW DFT in our DFT code, in a neutral periodic cell of the ideal crystal, of fixed size, at 0 K, with no zero-point energy or spin–orbit coupling. The learned potential PET-MAD-S 1.6 proposed starting structures, and gives none of the values. r²SCAN relaxed them with quicker settings: a 2×2×2 k-mesh, a smearing of 0.2 eV, coarser grids, larger cores for a host's late metals, and plane waves that fade out around 390 eV. r²SCAN's energies are single points at those structures, on a 6×6×6 mesh (interpolated from a coarser one) with that cutoff at 510 eV and a search for lower electronic and magnetic states, and are extrapolated from a smearing of 0.1 eV to none. PBEsol, RPBE and optB86b-vdW gave single points on the coarse mesh, with spin only where r²SCAN has moments and with those structures stretched to each one's own lattice, and take r²SCAN's correction for the mesh. HSE06 did likewise at r²SCAN's lattice, for r²SCAN's lowest form and highest saddle alone, though a hybrid on so coarse a mesh is unreliable in a conductor.", "search": "The potential found 16 forms and tried 53 paths between them. r²SCAN then made 16 relaxations, screened the saddles that could matter by single points, and made 6 climbing-image elastic bands, from bent starts. No saddle's vibrations were calculated. The search allows one vacancy, within 5.2 Å of the guest, and at most one host atom on a wrong site, so it leaves out clusters of vacancies. This is diffusion through the perfect lattice, while in a real film grain boundaries are often much faster.", "definitions": "The guest is one marked atom of the host's. The migration barrier is the highest saddle of the lowest path found on which the guest can travel without end, over the defect's lowest form. The activation energy also has the cost of making the vacancy. A removed host atom goes to a reservoir at either of two limits. Each is where the host meets that pure element (hexagonal close-packed Ti; N₂ gas) or, if that comes first, where the other element's vacancies cost nothing. Each method has its own limits, which are named as in r²SCAN. These are outer bounds, which ignore antisites, the host's other compounds and any that the guest would form. A relaxation volume is by how much the defect would swell the crystal at a fixed shape (which the bulk modulus also assumes), and directions are on the conventional cell's three axes.", "known_errors": "Against measurements, the main method's activation energies with equilibrium vacancies, taken at a pure element's chemical potential or midway between the two and not at these records' narrower limits, were 51% off on average (2.25 eV, and at worst 101% too high, for Mo in MoSi₂) for 10 cases in TiC, ZrC, NbC, NiAl, MoSi₂, TiSi₂, CoSi₂ and TiN, and 9 were too high. That misses our mark for the values. The other functionals erred alike. The cell's size and the search's limits explain a part. The rest, which wasn't tested, is probably that real samples are off stoichiometry, and diffuse by clusters of defects or along boundaries. So diffusion in a real film may be many decades faster. The barrier wasn't checked apart from the other terms. In tests, a final mesh 1.6 times as dense moved 9 barriers by 0.01 eV on average (0.4% of their size, and 0.03 eV at most), and 21 vacancies' formation energies by 0.03 eV on average (1.4% of their size, and 0.13 eV at most). Cells of twice the size moved 14 barriers by 0.09 eV on average (3.0% of their size, and 0.39 eV at most), and 12 vacancies' formation energies by 0.07 eV on average (2.3% of their size, and 0.29 eV at most). VASP in our DFT code's place moved 7 barriers by 0.01 eV on average (0.3% of their size, and 0.02 eV at most), and 4 vacancies' formation energies by 0.01 eV on average (0.3% of their size, and 0.02 eV at most). The search can miss a lower path or form. Of 53 routes that a test searched again, twice as hard and with other potentials, 4 ended with a saddle or a resting form over 0.1 eV lower, and 2 with one that much higher, by up to 23% of the barrier. ", "host": {"name": "Ti₂N", "structure": "anti-rutile", "space_group": "P4_2/mnm (136)", "r²SCAN lattice constants, Å": [4.935, 4.935, 3.023], "r²SCAN bulk modulus, GPa": 217, "supercell": "96 sites, at least 11.57 Å from their images", "formation energy, eV per atom": {"r²SCAN": -1.47, "PBEsol": -1.47, "RPBE": -1.18, "optB86b-vdW": -1.45}, "r²SCAN chemical potentials, in eV from the pure elements'": {"Ti-rich": {"Ti": 0.0, "N": -4.4}, "N-rich": {"Ti": -2.2, "N": 0.0}}}, "values": {"migration barrier, eV": {"r²SCAN": 2.41, "PBEsol": 2.37, "RPBE": 2.24, "optB86b-vdW": 2.28, "HSE06": 2.47}, "vacancy's formation energy, eV": {"against pure Ti": {"r²SCAN": 3.86, "PBEsol": 4.1, "RPBE": 3.46, "optB86b-vdW": 3.94}, "Ti-rich": {"r²SCAN": 3.86, "PBEsol": 4.1, "RPBE": 3.46, "optB86b-vdW": 3.94}, "N-rich": {"r²SCAN": 1.66, "PBEsol": 1.89, "RPBE": 1.69, "optB86b-vdW": 1.76}}, "activation energy with equilibrium vacancies, eV": {"Ti-rich": {"r²SCAN": 6.28, "PBEsol": 6.46, "RPBE": 5.7, "optB86b-vdW": 6.21}, "N-rich": {"r²SCAN": 4.07, "PBEsol": 4.25, "RPBE": 3.93, "optB86b-vdW": 4.04}}, "directions": "That barrier is for travel in all three dimensions.", "agreement": "r²SCAN, PBEsol, RPBE and optB86b-vdW put the migration barrier from 2.24 to 2.41 eV, a spread of 7% of r²SCAN's value."}, "rates": {"about": "Each is log₁₀ of a rate in s⁻¹, as ν exp(−E/kT) with that functional's energy. ν is 5.4 THz, the frequency in a sine-shaped well of the limiting hop's r²SCAN height, length and mass. That leaves out the entropy and the number of equivalent hops, which can add two or more decades, and an error of 0.1 eV is 0.75 decades at 400 °C.", "one vacancy's passages over the highest saddle": {"100 °C": {"r²SCAN": -19.9, "PBEsol": -19.2, "RPBE": -17.5, "optB86b-vdW": -18.0}, "400 °C": {"r²SCAN": -5.3, "PBEsol": -5.0, "RPBE": -4.0, "optB86b-vdW": -4.3}, "800 °C": {"r²SCAN": 1.4, "PBEsol": 1.6, "RPBE": 2.2, "optB86b-vdW": 2.0}}}, "the lowest form, in r²SCAN": {"form": "The guest is on a site of Ti, 0.04 Å from its centre. Empty site: Ti (2.9 Å from the guest).", "guest's nearest atoms' distances, Å": {"N": [2.04, 2.07, 2.08]}, "guest's moment, μB": 0.0, "relaxation volume, Å³": -2.7, "atoms around the guest (x y z from it, Å)": "N -1.46 -1.43 0.02; N 1.00 1.03 1.50; N 1.01 0.99 -1.52; Ti 2.00 2.05 0.00; Ti -2.41 -0.48 -1.52; Ti -0.48 -2.40 1.54; Ti 2.47 -0.43 1.49; Ti -0.45 2.49 -1.52; Ti -2.48 -0.41 1.55; Ti -0.46 2.50 1.51; Ti 2.55 -0.38 -1.52; Ti 0.01 0.04 3.02; Ti 0.00 0.00 -3.04"}, "the highest saddle, in r²SCAN": {"on a hop in which": "the guest moves 2.86 Å", "guest's nearest atoms' distances, Å": {"N": [1.95, 2.25]}, "guest's moment, μB": 0.0, "relaxation volume, Å³": -1.7, "atoms around the guest (x y z from it, Å)": "N -1.67 -0.41 0.93; N 0.89 1.95 -0.68; Ti -0.11 1.13 -2.30; N -1.48 -0.38 -2.08; Ti 2.51 0.66 -0.68; Ti -2.59 0.60 -0.66; Ti 1.94 -1.85 0.83; Ti -0.56 -1.40 2.41; N 0.88 -2.81 -0.66; N 0.92 2.09 2.40; Ti 2.34 0.61 2.34; Ti 1.90 -1.82 -2.10"}, "path": {"about": "Energies here are r²SCAN's with the quicker settings, over form A, which is the lowest with the final ones. These hops can be repeated without end, and each round advances the guest by 2.47 Å along [0 1 0] on average.", "forms": {"A": {"energy, eV": 0.0, "form": "The guest is on a site of Ti, 0.04 Å from its centre. Empty site: Ti (2.9 Å from the guest)."}, "B": {"energy, eV": 0.0, "form": "The guest is on a site of Ti, 0.06 Å from its centre. Empty site: Ti (2.9 Å from the guest)."}, "C": {"energy, eV": 0.0, "form": "The guest is on a site of Ti, 0.05 Å from its centre. Empty site: Ti (3.1 Å from the guest)."}}, "hops": [{"from": "A", "to": "B", "in which": "the guest moves 2.86 Å", "top, eV": 2.39}, {"from": "B", "to": "C", "in which": "an atom of Ti moves 2.86 Å", "top, eV": 2.39}, {"from": "C", "to": "A", "in which": "an atom of Ti moves 2.86 Å", "top, eV": 2.39}]}, "run_times": ["r²SCAN relaxation of the perfect supercell, in our DFT code (96 atoms): 59 s on 16 vCPUs (AMD EPYC).", "r²SCAN single points at the full cutoff, on the fine mesh with a search for lower electronic states, and on the coarse mesh, in our DFT code, 6 runs (95 to 96 atoms): 547 to 1,086 s each on 16 vCPUs (AMD EPYC, Intel Xeon).", "single points in PBEsol, RPBE, optB86b-vdW, in our DFT code, 3 runs (95 to 96 atoms): 85 to 610 s each on 8 vCPUs (AMD EPYC).", "relaxations of a reference crystal or molecule in each functional, in our DFT code, 6 runs (2 to 6 atoms): 7 to 43 s each on 8 vCPUs (AMD EPYC).", "a search for forms and paths with the learned potential PET-MAD-S 1.6, which only proposes structures (95 atoms): 505 s on 8 vCPUs (AMD EPYC).", "a stretch of the search for the lowest path, which is many r²SCAN relaxations and elastic bands, in our DFT code (95 atoms): 1,377 s on 16 vCPUs (AMD EPYC).", "single points in HSE06, in our DFT code (95 atoms): 42 s on one H200.", "a search for single sites' forms with the learned potential PET-MAD-S 1.6, which only proposes structures (95 atoms): 418 s on 4 vCPUs (AMD EPYC).", "r²SCAN relaxations of one site, in our DFT code (95 atoms): 261 s on 8 vCPUs (AMD EPYC)."]}